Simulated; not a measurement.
{"formula": "HfPd7Sb2", "space_group": "I4/mmm", "property": "plasma frequency and Fermi velocity", "method": {"name": "r²SCAN", "program": "The DFT code and BoltzTraP2 26.3.1", "known_error": "In our tests on 28 metals, its plasma frequencies missed the measured ones by 13% in the median and were mostly too high, most of all in the magnets Fe and FeSn, at 1.7 and 2.6 times the measured."}, "notes": ["BoltzTraP2 interpolated the bands from 119 irreducible k-points. The sums over the Fermi surface are at 300 K, without spin–orbit coupling. The plasma frequency is Drude's, unscreened. All electrons are taken to have one mean free path λ, which isn't calculated. Correlations that make electrons heavier are left out."], "values": {"plasma_frequency_eV": 3.09, "rms_fermi_velocity_1e5_m_per_s": 4.55, "resistivity_times_mean_free_path_1e-16_ohm_m2": 28.0, "lowest_plasma_frequency_eV": 2.68, "highest_plasma_frequency_eV": 3.28, "resistivity_times_mean_free_path_along_best_axis_1e-16_ohm_m2": 24.9, "resistivity_times_mean_free_path_along_worst_axis_1e-16_ohm_m2": 37.3}, "structure": {"cell": {"a": 4.008, "c": 22.281}, "sites": [["Hf", "2a", 0, 0, 0], ["Pd", "2b", 0, 0, 0.5], ["Pd", "4d", 0, 0.5, 0.25], ["Pd", "8g", 0, 0.5, 0.088], ["Sb", "4e", 0, 0, 0.3313]], "relaxed_in": "r²SCAN", "starting_structure": "a calculated one from the Alexandria database"}, "ground_state": {"method": "r²SCAN", "program": "dft", "energy_above_hull_meV_per_atom": 30, "magnetic_order": "none"}, "notes_on_the_results": {"notes": ["The plasma frequency is 3.28 eV in the ab plane and 2.68 along c, with a root mean square of 3.09. On their own k-mesh, these sums have 0.32 states per eV and atom at the Fermi level.", "The resistivity times λ is 24.9 × 10⁻¹⁶ Ω m² in the ab plane and 37.3 along c, with a harmonic mean of 28.0."]}, "run_times": {"this_property": ["r²SCAN single point with band energies (10 atoms, 256 k-points, bands at 60 k-points): 20 s on 4 vCPUs (AMD EPYC).", "r²SCAN single point with band energies, 2 runs (10 atoms, 256 k-points): 10 s (bands at 119 k-points) and 19 s (bands at 320 k-points) on 16 vCPUs (AMD EPYC).", "BoltzTraP2, band interpolation and Boltzmann transport, 2 runs (10 atoms, 5 bands): 9 s (60 irreducible k-points) and 9 s (119 irreducible k-points) on 4 vCPUs (AMD EPYC).", "Together these used 10 vCPU-minutes."]}}